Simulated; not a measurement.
{"property": "binding energies and charge levels of a defect pair", "host": "germanium", "formula": "Ge", "space_group": "Fd-3m", "defect": "P on a site of Ge next to S on a site of Ge", "symbol": "P_Ge–S_Ge", "method": "The defects' values and the gaps are calculated by DFT, and not measured. The main ones are the hybrid HSE06's, with r²SCAN's beside them where those were obtained. The program is the DFT code (and for some runs version 0.2.0), a plane-wave PAW code, at 420 eV, with one mean-value k-point in each supercell. In every functional the cell is held at r²SCAN's lattice, and the host's sites and the distances between them are r²SCAN's. At each charge r²SCAN relaxed many starts in the small cell (sites, bonds made or broken, spins and random moves), and the best of those in the main cell. HSE06 then relaxed the best few at the charges that might be stable, with further starts where a carrier might settle on one atom. In the main cell the lowest states' energies add r²SCAN's change from that k-point to a 2×2×2 mesh. Charged cells have Kumagai and Oba's correction (Phys. Rev. B 89, 195205), by our own code, with the static permittivity. Band edges are the perfect crystal's in the same functional, a hybrid's from a coarse mesh plus r²SCAN's change to a fine one, and they aren't shifted to the measured gap. As a check of the size, r²SCAN's lowest structures were relaxed again in the large cell. There is no spin–orbit coupling, dispersion term or vibrational energy. Each run's spin is collinear and fixed. Open shells with no net spin were tried only on dangling bonds in a covalent crystal, or where some moments had turned over by themselves. Holes on separate anions were mostly tried only with parallel spins, so their net spin is undecided.", "known_error": "Against 60 measured levels of pairs, most of them in Si and none a deep one in an oxide, this method's HSE06 missed by 0.09 eV on average and by at most 0.42, so close levels or spins may be in the wrong order, and 14 of the 60 came out metastable or at or beyond a band's edge. Against 18 measured binding energies HSE06 missed by 0.21 eV on average and by at most 0.74, nearly always binding too strongly. Other functionals' values weren't checked against measurements. Levels in wide-gap oxides and nitrides are probably less sure, since they move with the share of exact exchange. The large cell moved about 95% of r²SCAN's levels and bindings by 0.09 eV or less, though it tends to move a layered host's further. Searching 61 defects again, with three times the random moves, found a lower state in HSE06 for 5 of them, by 0.2 to 0.5 eV, and at 7 of 183 stable charges.", "definitions": "The two parts are nearest neighbours of their kinds of site, and an interstitial lies beside its partner or on an atom beside it. A binding energy is the separate parts' energy less the pair's, so it's positive where they attract. At a fixed charge the parts share it in the cheapest way that their counted states allow, which may leave a hole (h⁺) or an electron (e⁻) to the crystal. At a given Fermi level each has its own stable charge, and electrons come and go at that level. A neutral defect is the lowest of its neutral state and its charged ones with their carriers given to the crystal, at the band's edge or self-trapped. Each charge has the lowest sites, shape and spin that were found for it, so a level may join states on unlike sites. Levels are thermodynamic. Stable charges, structures and unlabelled values are HSE06's. A level at or just beyond an edge is of a localised state, and may lie inside the real gap, above all where HSE06's is too narrow. Another functional's values are for the same charges, from its own valence band, and may lie outside its own gap. They're left out where no such state was obtained in it, or its lowest isn't counted. A state isn't counted if a carrier has over 30% of its weight spread on the far half of the atoms, so shallow, hydrogen-like levels are missing, and such a donor or acceptor shows as charged across the gap. Nor is one in which the host breaks down at an extreme charge, by joining its anions with more holes than the parts bring or by further atoms leaving their sites, though most that have a milder charge's shape do count, as do most pairs with v_O at +2. Such states weren't searched in full. A state's energy is its cell's less the perfect cell's, with its electrons exchanged at the valence band's top and no reservoir for its atoms. Its nearest atoms are in Å from its middle. An atom's moment is the spin in its share of the cell, which can be a neighbour's dangling bond's. A small v is a vacancy.", "notes_with_values_in_HSE06_unless_they_name_another_method": [], "band_gap_eV": {"HSE06": 0.75, "r2SCAN": 0.35}, "binding_energies": {"at_fixed_charge": [{"reaction": "P_Ge(+1) + S_Ge(0) → P_Ge–S_Ge(+1)", "binding_eV": {"HSE06": 1.02, "r2SCAN": 0.91, "r2SCAN_in_the_large_cell": 1.09}}], "by_fermi_level_in_HSE06": [{"fermi_level": "the valence band's top", "reaction": "P_Ge(+1) + S_Ge(+2) + 2 e⁻ → P_Ge–S_Ge(+1)", "binding_eV": {"HSE06": 0.28}}, {"fermi_level": "mid-gap", "reaction": "P_Ge(+1) + S_Ge(+1) + e⁻ → P_Ge–S_Ge(+1)", "binding_eV": {"HSE06": 0.94}}, {"fermi_level": "the conduction band's bottom", "reaction": "P_Ge(+1) + S_Ge(0) → P_Ge–S_Ge(+1)", "binding_eV": {"HSE06": 1.02}}], "between_neutral_defects_in_HSE06": {"binding_eV": {"HSE06": 1.02}, "with_their_carriers_in_the_crystal": ["P_Ge–S_Ge(+1)", "P_Ge(+1)"]}}, "stable_charges_in_HSE06": [1], "charge_transition_levels": [], "levels_at_or_just_beyond_an_edge_in_HSE06": [{"transition": "(+1/-1)", "above_valence_band_eV": {"HSE06": 0.81, "r2SCAN": 0.61, "r2SCAN_in_the_large_cell": 0.61}, "below_conduction_band_in_HSE06_eV": -0.06}], "parts_alone": {"P_Ge": {"stable_charges_in_HSE06": [1], "charge_transition_levels": []}, "S_Ge": {"stable_charges_in_HSE06": [2, 1, 0], "charge_transition_levels": [{"transition": "(+2/+1)", "above_valence_band_eV": {"HSE06": 0.29, "r2SCAN": 0.04, "r2SCAN_in_the_large_cell": 0.1}, "below_conduction_band_in_HSE06_eV": 0.46}, {"transition": "(+1/0)", "above_valence_band_eV": {"HSE06": 0.45, "r2SCAN": 0.27, "r2SCAN_in_the_large_cell": 0.4}, "below_conduction_band_in_HSE06_eV": 0.3}]}}, "states": [{"method": "HSE06, with r²SCAN's change to the finer mesh in its energy", "charge": 1, "stable_for_fermi_levels_eV": [0.0, 0.75], "net_spin_μB": 0, "structure": "One P lies on a 4-fold site of Ge, with 3 Ge at 2.35 Å. One S lies 0.58 Å from a 4-fold site of Ge, with 3 Ge at 2.37 to 2.38 Å. Those two atoms are 3.16 Å apart.", "energy_eV": {"HSE06": 6933.744}, "of_which_Kumagai_Oba_correction_eV": 0.039, "nearest_atoms": ["P 0.91 0.91 0.92", "S -0.91 -0.91 -0.92", "Ge -0.42 2.28 2.28", "Ge 2.28 -0.42 2.28", "Ge 2.27 2.27 -0.43", "Ge 0.78 -2.09 -2.09", "Ge -2.09 0.78 -2.09", "Ge -2.08 -2.09 0.78"]}, {"method": "HSE06, with r²SCAN's change to the finer mesh in its energy", "charge": -1, "stable_for_fermi_levels_eV": null, "net_spin_μB": 0, "structure": "One P lies on a 4-fold site of Ge, with 3 Ge at 2.33 to 2.39 Å and 1 S at 2.92 Å. One S lies between the sites, with 2 Ge at 2.25 to 2.26 Å. A 4-fold site of Ge is empty, 2.57 Å from the P and 1.20 Å from the S. Those two atoms are 2.92 Å apart.", "energy_eV": {"HSE06": 6935.369}, "of_which_Kumagai_Oba_correction_eV": 0.097}], "search": {"charges_tried": [-3, -2, -1, 0, 1, 2, 3, 4, 5], "r2SCAN_relaxations_in_the_small_cell": 462, "r2SCAN_relaxations_in_the_main_cell": 36, "HSE06_relaxations": 4}, "host_crystal": {"lattice": "relaxed in r²SCAN", "primitive_cell_Å": ["0.0000 2.8377 -2.8377", "-2.8373 -2.8377 0.0000", "0.0000 2.8377 2.8377"], "atoms_Å": ["Ge -2.1280 0.7094 -2.1283", "Ge -0.7093 2.1283 2.1283"], "static_permittivity_in_r2SCAN_xx_yy_zz": [17.6, 17.6, 17.6], "supercells": {"small": {"atoms": 64, "nearest_image_Å": 11.3}, "main": {"atoms": 216, "nearest_image_Å": 17.0, "matrix": [[3, 6, 3], [3, 0, 3], [3, 0, -3]], "k_point": [0.23, -0.23, -0.25]}, "large": {"atoms": 440, "nearest_image_Å": 23.7}}}, "run_times": ["search of many r²SCAN relaxations, four at a time, in the small cell, 13 runs (64 atoms): 563 to 2,868 s each on 16 vCPUs (AMD EPYC).", "r²SCAN relaxation, in the main cell: 79 s on 32 vCPUs (AMD EPYC).", "r²SCAN relaxation, in the main cell, 36 runs: 6 to 23 s each on one H100.", "HSE06 band edges, in the primitive cell (2 atoms): 10 s on 32 vCPUs (AMD EPYC).", "r²SCAN band edges, in the primitive cell, 2 runs (2 atoms): 6 to 20 s each on 32 vCPUs (AMD EPYC).", "HSE06 relaxation, in the main cell, 5 runs: 16 to 25 s each on one H100.", "r²SCAN single point, in the main cell on 2×2×2 k-points: 239 s on 32 vCPUs (AMD EPYC).", "r²SCAN single point, in the main cell on 2×2×2 k-points, 10 runs: 11 to 21 s each on one H100.", "r²SCAN single point, in the main cell, 3 runs: 5 s each on one H100.", "r²SCAN relaxation, in the large cell, 3 runs: 14 to 29 s each on one H100."]}